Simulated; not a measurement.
{"formula": "Ti5Pd6Al", "space_group": "Immm", "property": "a calculation that gave no result", "of": {"calculation": "magnetocrystalline anisotropy", "settings": {"functional": "r2SCAN", "self-consistent": false}}, "method": {"name": "magnetocrystalline anisotropy, for the crystal as relaxed in r²SCAN", "program": "dft"}, "notes": ["The remaining notes are on the crystal's structure and ground state.", "r²SCAN can give a metal moments that are too large, or that the real one lacks, and can choose the wrong order."], "caution": "The crystal's structure or ground state is in some doubt; see the notes after the results.", "structure": {"cell": {"a": 4.132, "b": 7.266, "c": 12.234}, "sites": [["Ti", "2a", 0, 0, 0], ["Ti", "4i", 0, 0, 0.3175], ["Ti", "4j", 0.5, 0, 0.1516], ["Pd", "4h", 0, 0.2186, 0.5], ["Pd", "8l", 0, 0.2665, 0.1667], ["Al", "2d", 0.5, 0, 0.5]], "relaxed_in": "r²SCAN", "starting_structure": "a calculated one from the Alexandria database"}, "ground_state": {"method": "r²SCAN", "program": "dft", "energy_above_hull_meV_per_atom": 13, "magnetic_order": "ferromagnetic", "kind_of_order_is_decided_in_this_method": false}, "notes_on_the_results": {"notes": ["The anisotropy is not settled, since the spins' response to spin–orbit coupling could not be solved.", "The remaining notes are on the crystal's structure and ground state.", "The magnetic order is undecided, since the lowest states are too close to rank with confidence."]}, "run_times": {"this_calculation": ["r²SCAN single point with force-theorem magnetic anisotropy, stopped by an error (12 atoms, 225 k-points, spin-polarised): 44 s on 16 vCPUs (AMD EPYC)."]}}